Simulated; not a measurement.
{"formula": "Sr2BiGaS5", "space_group": "Cmc2_1", "property": "band gap under pressure", "method": {"name": "r²SCAN+rVV10, from cells of slightly less and more volume with the shape and atoms relaxed, at 0 K", "program": "dft", "known_error": "In our tests of r²SCAN on nine mostly stiff crystals without moments, the gap's dE/d ln V was on average 1.0 eV from the measured one and its dE/dP 7 meV per GPa, though a soft crystal's error per GPa can be many times that."}, "notes": ["The slopes leave out spin–orbit coupling, which can change them."], "caution": "Some of these results are doubtful; see the notes after them.", "values": {"gap_slope_with_pressure_meV_per_GPa": -24.0, "gap_slope_with_log_volume_eV": 1.22, "least_direct_gap_slope_with_log_volume_eV": 0.53, "hydrostatic_bulk_modulus_GPa": 50.8}, "structure": {"cell": {"a": 3.958, "b": 17.678, "c": 12.447}, "sites": [["Sr", "4a", 0, 0.1125, 0], ["Sr", "4a", 0, 0.1258, 0.3531], ["Bi", "4a", 0, 0.2044, 0.6498], ["Ga", "4a", 0, 0.4492, 0.2617], ["S", "4a", 0, 0.0275, 0.6642], ["S", "4a", 0, 0.2875, 0.9975], ["S", "4a", 0, 0.3242, 0.3153], ["S", "4a", 0, 0.3506, 0.6747], ["S", "4a", 0, 0.4922, 0.9203]], "relaxed_in": "r²SCAN+rVV10", "starting_structure": "a calculated one from the Alexandria database"}, "ground_state": {"method": "r²SCAN+rVV10", "program": "dft", "energy_above_hull_meV_per_atom": 4, "band_gap_eV": 1.78, "band_gap_with_spin_orbit_eV": 1.69, "magnetic_order": "none"}, "notes_on_the_results": {"notes": ["With 2% less and more volume (steps of 0.02 in ln V), and the shape and atoms relaxed, the pressure changes by +1.06 and −0.97 GPa, which is a bulk modulus of 50.8 GPa. Each 1% of volume changes a by 0.23%, b by 0.38% and c by 0.39%.", "The r²SCAN+rVV10 gap changes by −26 meV when squeezed and by +23 meV when stretched, so dE/d ln V is 1.22 eV and dE/dP is −24.0 meV per GPa.", "The least direct gap changes by −12 meV when squeezed and by +10 meV when stretched, so its dE/d ln V is 0.53 eV and its dE/dP is −10.5 meV per GPa.", "A slope of under 1 eV in the volume is within the method's error, so even its sign is unsure.", "The remaining notes are on the crystal's structure and ground state.", "Spin–orbit coupling narrows the gap in r²SCAN+rVV10 little, if at all. In our tests on such compounds of Pb, Bi or Po, that gap was typically 20 to 30% narrower than HSE06's, which may itself be too wide."]}, "run_times": {"this_property": ["r²SCAN+rVV10 relaxation in a fixed cell, 8 runs (18 atoms, 120 k-points): from 24 s (4 steps) to 47 s (7 steps) on 16 vCPUs (AMD EPYC), summing to 4.4 min.", "r²SCAN+rVV10 single point with band energies, 3 runs (18 atoms, 24 k-points, bands at 56 k-points): 20 to 24 s each on 16 vCPUs (AMD EPYC), summing to 65 s.", "Together these used 88 vCPU-minutes."]}}